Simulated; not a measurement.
{"formula": "NiRh4", "space_group": "R-3m", "property": "relaxed structure and formation energy", "method": {"name": "r²SCAN", "program": "dft", "known_error": "On magnetic metals in our tests, it missed measured formation enthalpies by 0.08 eV per atom and volumes by 2% on average. Its competing phases and elements may have used any of our builds. Put on one zero, their energies agreed within 0.13 meV per atom in nine of ten, but about one magnetic run in fifty ended in another state."}, "notes": ["A learned potential took the relaxation's first steps, and DFT finished it. No distortion of lower symmetry was looked for, except any that an order of spins or orbitals brings, so the crystal may be unstable against one.", "The hull is built from a list of measured and predicted phases of these elements, in the same method. Most of those were relaxed by a learned potential and then loosely by DFT, which in a few left the potential's cell as it was.", "In our tests the cohesive energies of 22 transition metals missed by 0.4 eV per atom on average, and a compound carries its elements' errors in proportion.", "The states at the Fermi level are averaged over about 0.1 eV.", "A label such as Rh1 counts that element's sites, in the structure's order.", "The formation energy is relative to ferromagnetic fcc Ni and fcc Rh.", "r²SCAN can give a metal moments that are too large, or that the real one lacks, and can choose the wrong order."], "caution": "Some of these results are doubtful; see the notes after them.", "values": {"formation_energy_eV_per_atom": 0.03, "energy_above_hull_meV_per_atom": 30, "cohesive_energy_eV_per_atom": 5.25, "band_gap_eV": 0.0, "states_at_fermi_level_per_eV_per_atom": 1.22, "unenhanced_sommerfeld_coefficient_mJ_per_K2_per_mol_of_atoms": 2.87, "density_g_per_cm3": 11.82, "volume_Å3_per_atom": 13.22, "magnetic_order": "ferromagnetic", "kind_of_order_is_decided_in_this_method": false, "net_moment_μB_per_formula_unit": 1.18, "dimensions_of_bonding": 3, "is_polar": false, "nearest_neighbours_Å": {"Ni–Rh": 2.57, "Rh–Rh": 2.67}, "neighbours": {"Ni": "6 Rh at 2.57 Å and 6 Ni at 2.67 Å [cuboctahedron]", "Rh1": "12 Rh (6 at 2.67, 3 at 2.68 and 3 at 2.70 Å) [cuboctahedron]", "Rh2": "3 Ni at 2.57 Å and 9 Rh (6 at 2.67 and 3 at 2.70 Å) [cuboctahedron]"}, "lowest_mixture_of_other_formulas": [{"formula": "Rh", "share_of_atoms": 0.75}, {"formula": "Ni4Rh", "space_group": "I4/m", "share_of_atoms": 0.25, "formation_energy_eV_per_atom": -0.002, "structure_is_from": "Alexandria"}], "energy_above_that_mixture_meV_per_atom": 30}, "structure": {"cell": {"a": 2.667, "c": 32.19}, "sites": [["Ni", "3a", 0, 0, 0], ["Rh", "6c", 0, 0, 0.2007], ["Rh", "6c", 0, 0, 0.3972]], "relaxed_in": "r²SCAN", "before_relaxation": {"source": "a calculated one from the Alexandria database", "space_group": "R-3m", "cell": {"a": 2.699, "c": 32.553}, "sites": [["Ni", "3a", 0, 0, 0], ["Rh", "6c", 0, 0, 0.2008], ["Rh", "6c", 0, 0, 0.3972]]}}, "notes_on_the_results": {"notes": ["Another structure of this formula, one from Alexandria in space group I4/m, lies 5 meV per atom below the crystal, which counts as a tie, and has nearly the same volume.", "The magnetic order is undecided, since the lowest states are too close to rank with confidence."]}, "run_times": {"relaxation_and_ground_state": ["The learned potential PET-OMat, first guess at the structure, which DFT may not use (5 atoms): 8 s on 4 vCPUs (AMD EPYC).", "r²SCAN single point, 9 runs: from 6 s (5 atoms, 675 k-points, light settings) to 45 s (5 atoms, 1,568 k-points, spin-polarised) on 4 vCPUs (Intel Xeon), summing to 2.8 min.", "r²SCAN single point, 6 runs (spin-polarised): from 7 s (10 atoms, 392 k-points, light settings) to 84 s (20 atoms, 400 k-points, light settings) on 16 vCPUs, summing to 3.3 min.", "r²SCAN relaxation, 2 runs (spin-polarised): 13 s (5 atoms, 675 k-points, 6 steps) and 29 s (10 atoms, 784 k-points, 4 steps) on 16 vCPUs (Intel Xeon).", "r²SCAN single point with band energies (5 atoms, 1,568 k-points, bands at 315 k-points, spin-polarised): 18 s on 16 vCPUs (Intel Xeon).", "Together these used 81 vCPU-minutes."]}}